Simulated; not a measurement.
{"series": "On fluorinated bixbyite In₂O₃(111), with 3.4 F per nm², a reagent hands one NMe₂ to one In atom, and leaves with one of the surface's halogen atoms", "what_changes": "the reagent", "about": "These values are gathered from the members' own records, and the series may have further members that aren't given here. A pair of members is compared in the methods that have both. The methods disagree on it if two put it in opposite orders, each by more than any stated margin, and it's otherwise too close to tell if one is within that margin. Signs are counted likewise. A percentage is null where the mean size is within the margin. Agreement between methods doesn't show that they're right.", "quantities": [{"quantity": "the adsorption energy, in eV", "methods_and_checks": ["A model of a step in thermal atomic layer etching. Materials and reagents are varied systematically, so this pair needn't be a known or workable etch. A star marks what is bound to the surface. Each gas is the one written molecule, though some would condense or form dimers, as those of Al and Ga do strongly. Plane-wave PAW DFT on slabs in the DFT code, with no zero-point terms. A learned potential proposed the structures, r²SCAN+rVV10 converged them, and any other method is a single point on those. This sort missed our check against the temperatures at which chlorosilanes begin to exchange Cl for F on fluoride powders, which tests only an order. Over 14 cases, the path's highest point over the free reagent in r²SCAN+rVV10 put 16 of 22 like pairs (73%) in the measured order, where the mark was 75% and chance gives 50%. No other reagent or sort of surface was tested. Si(CH₃)₄, which doesn't react, lay above SiCl₄ on 5 of the 5 fluorides that have both values, where the mark was 5 of 6. No single step's measured barrier was found. RPBE has no dispersion term, so can put a state that dispersion binds, as it does a large adsorbed molecule, far too high. The methods' agreement is therefore also counted without it. A search with twice the effort and another seed led DFT to a highest saddle or a product over 0.1 eV lower in 8 of 28 repeated cases (by up to 1.19 eV), and to another sort of outcome in 3. On bare oxides alone, it found a lower one in 4 of 7. "], "members": [{"member": "Ga(NMe₂)₃", "note": "F* + Ga(NMe₂)₃ → NMe₂* + GaF(NMe₂)₂. NMe₂ is dimethylamide. The gas is bound as an adduct, by its Ga to the surface's F. The gap all but closes on the way. Its own record lists a doubt.", "HSE06-D3(BJ)": -3.04, "rev-vdW-DF2": -2.45, "RPBE": -0.4}, {"member": "Si(CH₃)₃(NMe₂)", "note": "F* + Si(CH₃)₃(NMe₂) → NMe₂* + SiF(CH₃)₃. NMe₂ is dimethylamide. Its own record lists a doubt.", "r²SCAN+rVV10": -1.37, "HSE06-D3(BJ)": -1.36, "rev-vdW-DF2": -1.06, "RPBE": 0.5}]}, {"quantity": "the reaction energy, in eV", "methods_and_checks": ["A model of a step in thermal atomic layer etching. Materials and reagents are varied systematically, so this pair needn't be a known or workable etch. A star marks what is bound to the surface. Each gas is the one written molecule, though some would condense or form dimers, as those of Al and Ga do strongly. Plane-wave PAW DFT on slabs in the DFT code, with no zero-point terms. A learned potential proposed the structures, r²SCAN+rVV10 converged them, and any other method is a single point on those. This sort missed our check against the temperatures at which chlorosilanes begin to exchange Cl for F on fluoride powders, which tests only an order. Over 14 cases, the path's highest point over the free reagent in r²SCAN+rVV10 put 16 of 22 like pairs (73%) in the measured order, where the mark was 75% and chance gives 50%. No other reagent or sort of surface was tested. Si(CH₃)₄, which doesn't react, lay above SiCl₄ on 5 of the 5 fluorides that have both values, where the mark was 5 of 6. No single step's measured barrier was found. RPBE has no dispersion term, so can put a state that dispersion binds, as it does a large adsorbed molecule, far too high. The methods' agreement is therefore also counted without it. A search with twice the effort and another seed led DFT to a highest saddle or a product over 0.1 eV lower in 8 of 28 repeated cases (by up to 1.19 eV), and to another sort of outcome in 3. On bare oxides alone, it found a lower one in 4 of 7. "], "members": [{"member": "Ga(NMe₂)₃", "note": "F* + Ga(NMe₂)₃ → NMe₂* + GaF(NMe₂)₂. NMe₂ is dimethylamide. The gap all but closes on the way. The surface after is in the lowest form that was found with the ligand on that atom, and not the path's own. Its own record lists a doubt.", "r²SCAN+rVV10": 0.06, "rev-vdW-DF2": 0.02, "RPBE": 0.41, "HSE06-D3(BJ)": -0.04, "ωB97M-V": 0.05}, {"member": "Si(CH₃)₃(NMe₂)", "note": "F* + Si(CH₃)₃(NMe₂) → NMe₂* + SiF(CH₃)₃. NMe₂ is dimethylamide. The surface after is in the lowest form that was found with the ligand on that atom, and not the path's own. Its own record lists a doubt.", "r²SCAN+rVV10": -0.31, "rev-vdW-DF2": -0.31, "RPBE": 0.12, "HSE06-D3(BJ)": -0.37, "ωB97M-V": -0.3}], "agreement": {"margin": 0.03, "all methods but RPBE": {"on_each_member's_sign": {"agree": 1, "disagree": 1}, "on_each_pair's_order": {"agree": 1, "disagree": 0}}, "all methods": {"on_each_member's_sign": {"agree": 0, "disagree": 2}, "on_each_pair's_order": {"agree": 1, "disagree": 0}}, "rev-vdW-DF2 against r²SCAN+rVV10": {"on_each_member's_sign": {"agree": 1, "disagree": 0, "too_close_to_tell": 1}, "on_each_pair's_order": {"agree": 1, "disagree": 0}, "mean_difference": -0.02, "mean_absolute_difference_as_percent_of_the_mean_size": 10.8, "mean_absolute_difference_in_changes_between_members_as_percent_of_their_mean_size": 10.8}, "HSE06-D3(BJ) against r²SCAN+rVV10": {"on_each_member's_sign": {"agree": 1, "disagree": 1}, "on_each_pair's_order": {"agree": 1, "disagree": 0}, "mean_difference": -0.08, "mean_absolute_difference_as_percent_of_the_mean_size": 43.2, "mean_absolute_difference_in_changes_between_members_as_percent_of_their_mean_size": 10.8}, "ωB97M-V against r²SCAN+rVV10": {"on_each_member's_sign": {"agree": 2, "disagree": 0}, "on_each_pair's_order": {"agree": 1, "disagree": 0}, "mean_difference": 0.0, "mean_absolute_difference_as_percent_of_the_mean_size": 5.4, "mean_absolute_difference_in_changes_between_members_as_percent_of_their_mean_size": 5.4}, "RPBE against r²SCAN+rVV10": {"on_each_member's_sign": {"agree": 1, "disagree": 1}, "on_each_pair's_order": {"agree": 1, "disagree": 0}, "mean_difference": 0.39, "mean_absolute_difference_as_percent_of_the_mean_size": 210.8, "mean_absolute_difference_in_changes_between_members_as_percent_of_their_mean_size": 21.6}}}]}